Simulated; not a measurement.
{"formula": "Pd2OF2", "space_group": "I4_1/amd", "property": "infrared spectrum", "method": {"name": "r²SCAN, from the harmonic vibrations at Γ and the Born charges", "program": "dft", "known_error": "In our tests of r²SCAN on 200 measured infrared and Raman lines of 41 crystals, half of the frequencies were within 1.6% and nine in ten within 7%, soft ones worst, but no intensity was compared with a measurement."}, "notes": ["Only a few kinds of bond are examined in naming a mode's motion, so it may also stretch others.", "The lines are at their harmonic, transverse frequencies. Stability away from Γ wasn't calculated. Intensities are areas, averaged over directions and for a mole of the formula as it's written. A relative one has the largest as 100, and is null where symmetry forbids the line. Brackets give the direction of the field that is absorbed. Only the main shares of the kinetic energy are given.", "The remaining notes are on the crystal's structure and ground state.", "In our tests on compounds of Rh, Ir, Pd, Pt or Au with oxygen or a halogen, the gap in r²SCAN was typically 30 to 50% narrower than HSE06's, which may itself be too wide."], "caution": "Some of these results are doubtful; see the notes after them.", "structure": {"origin_choice": 2, "cell": {"a": 6.005, "c": 10.413}, "sites": [["Pd", "8c", 0, 0, 0], ["O", "4a", 0, 0.75, 0.125], ["F", "8e", 0, 0.25, 0.1309]], "relaxed_in": "r²SCAN", "starting_structure": "a calculated one from the Open Quantum Materials Database"}, "values": {"infrared_active_lines": 8, "strongest_line_cm-1": 419, "its_intensity_km_per_mol": 387, "total_intensity_km_per_mol": 958, "highest_polar_longitudinal_frequency_cm-1": 703, "lines": [{"frequency_cm-1": 26, "symmetry": "Eg", "relative_intensity": null, "raman_active": true, "kinetic_energy": "F 100%"}, {"frequency_cm-1": 93, "symmetry": "Eu (⊥ c)", "relative_intensity": 1, "raman_active": false, "kinetic_energy": "Pd 78%, F 22%"}, {"frequency_cm-1": 108, "symmetry": "B1u", "relative_intensity": null, "raman_active": false, "kinetic_energy": "Pd 100%"}, {"frequency_cm-1": 159, "symmetry": "A1u", "relative_intensity": null, "raman_active": false, "kinetic_energy": "Pd 100%"}, {"frequency_cm-1": 171, "symmetry": "B2u", "relative_intensity": null, "raman_active": false, "kinetic_energy": "Pd 72%, F 28%"}, {"frequency_cm-1": 193, "symmetry": "Eu (⊥ c)", "relative_intensity": 12, "raman_active": false, "kinetic_energy": "F 58%, Pd 40%"}, {"frequency_cm-1": 208, "symmetry": "Eu (⊥ c)", "relative_intensity": 8, "raman_active": false, "kinetic_energy": "Pd 68%, F 31%"}, {"frequency_cm-1": 239, "symmetry": "A2u (∥ c)", "relative_intensity": 18, "raman_active": false, "kinetic_energy": "Pd 84%"}, {"frequency_cm-1": 293, "symmetry": "B2u", "relative_intensity": null, "raman_active": false, "kinetic_energy": "Pd 98%"}, {"frequency_cm-1": 370, "symmetry": "Eg", "relative_intensity": null, "raman_active": true, "kinetic_energy": "F 97%", "motion": "stretches Pd–F"}, {"frequency_cm-1": 372, "symmetry": "B1g", "relative_intensity": null, "raman_active": true, "kinetic_energy": "F 97%", "motion": "stretches Pd–F"}, {"frequency_cm-1": 387, "symmetry": "A1g", "relative_intensity": null, "raman_active": true, "kinetic_energy": "F 100%", "motion": "stretches Pd–F"}, {"frequency_cm-1": 419, "symmetry": "Eu (⊥ c)", "relative_intensity": 100, "raman_active": false, "kinetic_energy": "F 75%, Pd 24%", "motion": "stretches Pd–F"}, {"frequency_cm-1": 484, "symmetry": "A2u (∥ c)", "relative_intensity": 12, "raman_active": false, "kinetic_energy": "F 72%, Pd 28%", "motion": "stretches Pd–F"}, {"frequency_cm-1": 488, "symmetry": "B2u", "relative_intensity": null, "raman_active": false, "kinetic_energy": "F 70%, Pd 30%", "motion": "stretches Pd–F"}, {"frequency_cm-1": 512, "symmetry": "Eg", "relative_intensity": null, "raman_active": true, "kinetic_energy": "O 97%", "motion": "stretches Pd–O"}, {"frequency_cm-1": 621, "symmetry": "Eu (⊥ c)", "relative_intensity": 63, "raman_active": false, "kinetic_energy": "O 89%", "motion": "stretches Pd–O"}, {"frequency_cm-1": 622, "symmetry": "B1g", "relative_intensity": null, "raman_active": true, "kinetic_energy": "O 97%", "motion": "stretches Pd–O"}, {"frequency_cm-1": 695, "symmetry": "A2u (∥ c)", "relative_intensity": 33, "raman_active": false, "kinetic_energy": "O 92%", "motion": "stretches Pd–O"}]}, "ground_state": {"method": "r²SCAN", "program": "dft", "energy_above_hull_meV_per_atom": 109, "magnetic_order": "none"}, "notes_on_the_results": {"notes": ["By symmetry, the optical modes are A1g + 2B1g + 3Eg, seen in Raman spectra alone; 3A2u + 5Eu, seen in infrared spectra alone; and A1u + B1u + 3B2u, seen in neither.", "The Born charges, as means over directions and each element's atoms, are 1.53 for Pd, −1.04 for O and −1.01 for F. A line's dipole needn't follow from the mean Born charges, since their principal values run from −0.31 to 3.80 for Pd and from −1.90 to −0.27 for F.", "The lowest vibration at Γ, at 26 cm⁻¹, is too near zero to tell whether the crystal would distort.", "The remaining notes are on the crystal's structure and ground state.", "The crystal's relaxation began in space group Fddd with 10 atoms in the primitive cell, and ended within 0.03 Å of the higher symmetry of space group I4_1/amd."]}, "run_times": {"this_property": ["r²SCAN DFPT Γ-point phonons, permittivity and Born charges with their ground state (10 atoms, 5×5×5 k-mesh, further k-points of its own for the field's response): 43 s on 16 vCPUs (Intel Xeon)."]}}